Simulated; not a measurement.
{"formula": "Ba2YS3", "space_group": "C2/m", "property": "electric field gradients and quadrupole couplings", "method": {"name": "r²SCAN+rVV10", "program": "dft", "known_error": "In our tests on 74 crystals, 83 quadrupole couplings of various elements lay typically 10% from the measured ones, and within 25% four times in five, though small ones can be far off."}, "notes": ["The gradients are for atoms at rest. Vzz is the tensor's principal value of largest size. A coupling is the size of eQVzz/h, for the isotope's tabulated quadrupole moment Q (Stone, IAEA, INDC(NDS)-0833, 2021). A site's number counts its element's sites in the structure's order."], "caution": "Some of these results are doubtful; see the notes after them.", "structure": {"cell": {"a": 7.355, "b": 12.73, "c": 7.515, "beta": 109.11}, "sites": [["Ba", "2a", 0, 0, 0], ["Ba", "2d", 0, 0.5, 0.5], ["Ba", "4g", 0, 0.34, 0], ["Y", "4h", 0, 0.1677, 0.5], ["S", "4i", 0.2125, 0, 0.7151], ["S", "8j", 0.2461, 0.1798, 0.2784]], "relaxed_in": "r²SCAN+rVV10", "starting_structure": "a guess, made by putting other elements into a known structure and scaling its cell"}, "values": {"sites": {"Ba1": {"Vzz_1e21_V_per_m2": -11.8, "asymmetry": 0.24, "isotope": "137Ba", "quadrupole_coupling_size_MHz": 67.1, "highest_NQR_line_MHz": 33.9}, "Ba2": {"Vzz_1e21_V_per_m2": 7.54, "asymmetry": 0.19, "isotope": "137Ba", "quadrupole_coupling_size_MHz": 43.0, "highest_NQR_line_MHz": 21.6}, "Ba3": {"Vzz_1e21_V_per_m2": -7.51, "asymmetry": 0.44, "isotope": "137Ba", "quadrupole_coupling_size_MHz": 42.8, "highest_NQR_line_MHz": 22.1}, "Y": {"Vzz_1e21_V_per_m2": 1.07, "asymmetry": 0.37}, "S1": {"Vzz_1e21_V_per_m2": -2.44, "asymmetry": 0.37, "Vzz_axis": "towards a neighbouring Ba", "isotope": "33S", "quadrupole_coupling_size_MHz": 4.1, "highest_NQR_line_MHz": 2.09}, "S2": {"Vzz_1e21_V_per_m2": -2.42, "asymmetry": 0.21, "Vzz_axis": "towards a neighbouring Ba", "isotope": "33S", "quadrupole_coupling_size_MHz": 4.07, "highest_NQR_line_MHz": 2.05}}}, "ground_state": {"method": "r²SCAN+rVV10", "program": "dft", "energy_above_hull_meV_per_atom": 37, "magnetic_order": "none"}, "notes_on_the_results": {"notes": ["By Löwdin's projections, S1's p orbital along the axis of Vzz holds 1.61 electrons, and the two across it 1.59 each on average; S2's p orbital along the axis of Vzz holds 1.61 electrons, and the two across it 1.59 each on average. These counts move charge from anions to cations, so they compare only between sites with like neighbours, and to about 0.03 electron. In our tests an imbalance of under 0.2 electron followed the gradient poorly.", "At Ba1, Ba2, Ba3 and Y, a coarser mesh of k-points may change the gradient by up to a quarter, or by 0.04 × 10²¹ V/m² where it is small."]}, "run_times": {"this_property": ["r²SCAN+rVV10 single point with electric field gradients, 2 runs (12 atoms): 13 s (256 k-points) and 19 s (576 k-points) on 16 vCPUs (AMD EPYC).", "r²SCAN+rVV10 single point (12 atoms, 256 k-points): 18 s on 16 vCPUs (AMD EPYC).", "Together these used 13 vCPU-minutes."]}}